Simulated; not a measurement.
{"formula": "SrLaAuSeS2", "space_group": "Cmcm", "property": "band gap", "method": {"name": "HSE06, without phonons or spin–orbit coupling, but for the values that name the coupling", "program": "dft", "known_error": "In our tests on 150 semiconductors to which it gave 1 to 4 eV, HSE06 missed the measured gap by 0.3 eV on average, and was up to about 1 eV too narrow in ionic ones."}, "notes": ["The change that spin–orbit coupling makes to the gap is from HSE06 made self-consistent with it.", "In our tests on 16 gaps under 4 eV, HSE06 with the coupling was 0.2 eV narrower than measured on average, and it can be 1 eV narrower in an ionic crystal."], "structure": {"cell": {"a": 4.129, "b": 13.545, "c": 10.956}, "sites": [["Sr", "4c", 0, 0.2349, 0.25], ["La", "4a", 0, 0, 0], ["Au", "4c", 0, 0.5293, 0.25], ["Se", "4c", 0, 0.9037, 0.25], ["S", "8f", 0, 0.3589, 0.57]], "relaxed_in": "r²SCAN+rVV10", "starting_structure": "a calculated one from the Open Quantum Materials Database"}, "values": {"band_gap_eV": 2.43, "gap_type": "direct", "valence_top_at": "Γ", "conduction_bottom_at": "Γ", "least_direct_gap_eV": 2.43, "band_gap_with_spin_orbit_eV": 2.38, "least_direct_gap_with_spin_orbit_eV": 2.38}, "ground_state": {"method": "r²SCAN+rVV10", "program": "dft", "energy_above_hull_meV_per_atom": 104, "band_gap_eV": 1.91, "band_gap_with_spin_orbit_eV": 1.87, "magnetic_order": "none"}, "run_times": {"this_property": ["HSE06 single point with band energies (12 atoms, 48 k-points, bands at 1 k-point): 24 s on 16 vCPUs (AMD EPYC).", "HSE06 single point (12 atoms, 12 k-points): 9 s on 16 vCPUs (AMD EPYC).", "HSE06+SOC single point (12 atoms, 12 k-points): 31 s on 16 vCPUs (AMD EPYC).", "Together these used 17 vCPU-minutes."]}}